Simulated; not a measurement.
{"step": "CH2NC(CH3)NC* + O* → CHNC(CH3)NC* + OH*", "face": "Co(0001)", "about": "Part of a network of reactions for the thermal atomic layer deposition of Co on itself. The slab was cut from the crystal at rev-vdW-DF2's lattice (a = 2.478, c = 4.003 Å), and is 6.0 Å thick, with its lowest 50% of atoms held. It's a magnet in rev-vdW-DF2, with up to 1.7 μB on an atom, and the learned potentials that proposed its structures take no spin. In rev-vdW-DF2's tests of this slab with Cl, CO and an adatom, a finer k-mesh than the energies' moved an energy of adsorption by up to 0.02 eV (1.2%), a wider cell (where the site was the same) by 0.01 eV (0.7%), and more held layers by 0.02 eV (0.9%), where the percentages are of those energies' mean size. r²SCAN+rVV10 makes the clean slab a stronger magnet than rev-vdW-DF2 does (1.80 μB an atom against 1.67), and can stand apart on it: counted from CH₄ and H₂, it puts a C atom 0.67 eV higher, against at most 0.13 on the pure metals without spin.", "method": "Plane-wave PAW DFT in our DFT code. rev-vdW-DF2 made the structures and vibrations, from starts that learned potentials proposed, and r²SCAN+rVV10, optB88-vdW and RPBE are single points on those structures. optB88-vdW is close kin to rev-vdW-DF2, so their agreement shows little, and RPBE has no dispersion, so it binds large fragments too weakly. A star marks what is adsorbed. Each fragment is alone in its cell on a clean face, where a film that grows is crowded and rough. Energies are electronic, with no zero-point energy unless they say so. The slab is Co64, with its lowest 32 atoms held, in a cell of 0.85 nm² by 25 Å, with a dipole correction. Its k-mesh is 2×2 shifted for structures and 3×3 shifted for energies, which are extrapolated from a Gaussian smearing of 0.2 eV. Each energy had a search for lower electronic states. rev-vdW-DF2's also tested for a magnet, and the other methods have spin only where it found one. Wavenumbers are with the slab held still, so by the reduced mass the stretch of a bond to one of its atoms is too low, by up to about half where that atom is much the lighter. Reactants and products are each at their lowest found, and apart, from runs that aren't among those timed here. Atoms count as bonded within 1.22 times the sum of their covalent radii plus 0.1 Å, and hollows of different stacking aren't told apart.", "search": "The learned potential PET-MAD began 18 scans and 40 guesses with the bonds half made, and refined the lowest, which it also tried at 24 other places. Another learned potential climbed from 32 copies of the lowest tops. DFT tried 4 of the lowest paths, and a lower one may exist. Moves between sites and conformers are taken to be faster than the step. One calculator jumped between all these structures, which is the likely cause of any warning on its trajectory's energy.", "known_errors": ["Against 15 barriers of small molecules on Ru, Rh, Ir and NiAl, derived from measurements (three are those of functionals that match molecular beams, one of them RPBE), the mean absolute error was 0.41 eV (46% of the mean size) in rev-vdW-DF2, 0.50 (55%) in r²SCAN+rVV10, 0.35 (39%) in optB88-vdW and 0.16 (18%) in RPBE. On average rev-vdW-DF2 put the 7 from the gas 0.56 eV (77%) too low, the 5 splittings on the surface 0.29 eV (31%) too low and the 3 recombinations 0.28 eV (22%) too high. In rev-vdW-DF2, 29 differences between them of over 0.2 eV (0.87 on average) were 58% off, and 86% had the right sign. So rev-vdW-DF2 missed our pass mark (0.2 eV and 25%, with differences under 50% off and 85% right in sign). RPBE met it. Trends between faces are barely tested. No measured case had a halogen, a precursor or a large ligand, or was on Mo or a silicide.", "A random 162 steps were searched again on PET-MAD alone, about three times as hard and from another seed. In rev-vdW-DF2 its top was over 0.1 eV lower (about 14% of a typical barrier) in 24, and that much higher in 11. Only 10 of the lower ones were converged saddles that lead to the products, and those were at most 0.5 eV lower.", "As a test of the program alone, VASP made r²SCAN+rVV10 single points on the same structures for 1099 steps of smaller fragments without spin. Its barriers differed from our DFT code's by a mean 0.004 eV (0.6% of their mean size), and by at most 0.03."], "outcome": "The top is a saddle that was converged on DFT's forces, with a negative curvature along its mode. DFT relaxations from its two sides gave the structures before and after it. Those could stop at 0.05 eV/Å, so either may be a shelf and no true minimum.", "top_above_the_reactants_eV": {"rev-vdW-DF2": 1.03, "r²SCAN+rVV10": 1.0, "optB88-vdW": 1.08, "RPBE": 1.04, "range": "0.08 eV, 8% of their mean size (0.08 eV without RPBE)"}, "reaction_energy_eV": {"rev-vdW-DF2": 0.07, "r²SCAN+rVV10": 0.14, "optB88-vdW": 0.08, "RPBE": -0.01, "range": "0.15 eV, of values near zero (0.07 eV without RPBE)", "signs": "too near zero to tell"}, "rates": {"about": "By transition-state theory, at kT/h over the highest in free energy of the top and the two sides, with no tunnelling, diffusion or count of equivalent paths. Where two fragments meet, a constant is per site, and is to be multiplied by both coverages. The adsorbate's atoms vibrate harmonically on a rigid slab, with imaginary modes and those under 50 cm⁻¹ raised to that, which understates the entropy of what is loosely bound.", "°C": [200, 300, 400], "forward": {"rev-vdW-DF2_zero_point_change_to_the_top_eV": -0.13, "rev-vdW-DF2_prefactor_over_the_top_at_300_°C_per_s": "9.4e+12", "log10_rate_constant_per_s": {"rev-vdW-DF2": [3.3, 5.1, 6.3], "r²SCAN+rVV10": [3.7, 5.4, 6.6], "optB88-vdW": [2.8, 4.7, 6.0], "RPBE": [3.3, 5.0, 6.3], "range": [0.9, 0.7, 0.6], "range_without_RPBE": [0.9, 0.7, 0.6]}}, "backward": {"rev-vdW-DF2_zero_point_change_to_the_top_eV": -0.13, "rev-vdW-DF2_prefactor_over_the_top_at_300_°C_per_s": "4.1e+12", "log10_rate_constant_per_s": {"rev-vdW-DF2": [3.7, 5.3, 6.4], "r²SCAN+rVV10": [4.9, 6.2, 7.2], "optB88-vdW": [3.4, 5.0, 6.2], "RPBE": [2.9, 4.6, 5.8], "range": [2.0, 1.6, 1.4], "range_without_RPBE": [1.5, 1.2, 1.0]}}}, "in_rev-vdW-DF2": {"apart": {"CH2NC(CH3)NC*": "C to 3 Co; N to 2 Co; C to 2 Co", "O*": "O to 3 Co", "CHNC(CH3)NC*": "C to 3 Co; N to 1 Co; C to 2 Co", "OH*": "O to 3 Co"}, "along_the_path": {"before": {"eV_against_the_top_on_the_structures_mesh": -0.76, "parting_C9–H10_Å": 1.11, "forming_H10–O12_Å": 2.19, "bonded": "C to 3 Co; N to 2 Co; C to 1 Co; O to 3 Co"}, "top": {"eV_against_the_top_on_the_structures_mesh": 0.0, "parting_C9–H10_Å": 1.46, "forming_H10–O12_Å": 1.25, "bonded": "C to 3 Co; N to 2 Co; C to 2 Co; H to 1 Co; O to 3 Co"}, "after": {"eV_against_the_top_on_the_structures_mesh": -0.64, "parting_C9–H10_Å": 2.94, "forming_H10–O12_Å": 0.97, "bonded": "C to 3 Co; N to 2 Co; C to 2 Co; O to 3 Co"}}, "at_the_top": {"bonds_to_the_slab_Å": {"C1–Co(s)": [1.87, 1.94, 1.97], "N8–Co(s)": [1.97, 2.11], "C9–Co(s)": [2.04, 2.07], "H10–Co(s)": [1.81], "O12–Co(s)": [1.9, 1.91, 2.15]}, "own_bonds_Å": {"C1–N2": 1.3, "N2–C3": 1.32, "C3–C4": 1.49, "C3–N8": 1.38, "N8–C9": 1.4, "H10–O12": 1.25}, "bader_charge_e": -1.73, "bader_charges_e": {"C1": 0.1, "N2": -1.22, "C3": 0.97, "C4": 0.04, "N8": -1.14, "C9": -0.02, "O12": -1.0}, "work_function_eV": {"clean": 5.21, "with_it": 4.42}, "d_band_centre_of_the_bonded_atoms_when_clean_eV": -1.39, "moment_of_the_cell_μB": {"clean": 106.89, "with_it": 105.09}, "largest_move_of_a_slab_atom_Å": 0.16, "wavenumbers_cm-1": "1499i 71 138 158 178 217 243 281 297 347 373 380 422 448 516 535 589 618 714 806 961 1003 1091 1125 1179 1211 1303 1359 1400 1406 1425 1448 2930 2974 2981 3064", "structure_Å": "C1 0.00 0.00 1.29; N2 -0.57 0.09 2.46; C3 -1.86 -0.06 2.71; C4 -2.39 0.12 4.10; H5 -2.99 -0.75 4.40; H6 -3.05 1.00 4.15; H7 -1.56 0.26 4.79; N8 -2.73 -0.39 1.69; C9 -4.12 -0.38 1.73; H10 -4.55 -1.77 1.74; H11 -4.61 0.14 2.57; O12 -4.72 -2.95 1.36; Co(s) 0.25 -1.35 0.03; Co(s) -1.03 0.91 -0.08; Co(s) 1.40 0.80 0.16; Co(s) -2.22 -1.31 0.02; Co(s) -3.53 0.82 0.15; Co(s) -4.81 -1.26 0.03; Co(s) -6.03 -3.48 0.08; Co(s) -3.45 -3.49 0.06"}}, "doubts": ["Some of these results are doubtful; see the notes after them."], "notes_on_the_results": {"doubts": ["The top changes the cell's moment by -1.8 μB in rev-vdW-DF2, but by +0.4 in r²SCAN+rVV10, so their magnetic states may differ."]}, "run_times": ["a search for a fragment's poses with the learned potential PET-MAD (75 atoms): 522 s on 16 vCPUs (AMD EPYC).", "a search for a step's saddles with the learned potential PET-MAD (76 atoms): 1,329 s on 16 vCPUs (AMD EPYC).", "rev-vdW-DF2 search for a saddle and its ends in our DFT code, with the learned potential PET-MAD choosing the steps, 2 runs (76 atoms): 1,212 to 1,827 s each on 16 vCPUs (AMD EPYC, Intel Xeon).", "rev-vdW-DF2 relaxation of a slab in our DFT code (64 atoms): 82 s on 16 vCPUs (Intel Xeon).", "rev-vdW-DF2 single point on a slab in our DFT code, with a search for lower electronic states, 3 runs (64 to 76 atoms): 125 to 431 s each on 16 vCPUs (AMD EPYC, Intel Xeon).", "r²SCAN+rVV10 single point on a slab in our DFT code, with a search for lower electronic states, 2 runs (64 to 76 atoms): 301 to 468 s each on 16 vCPUs (AMD EPYC).", "optB88-vdW single point on a slab in our DFT code, with a search for lower electronic states, 2 runs (64 to 76 atoms): 136 to 216 s each on 16 vCPUs (AMD EPYC).", "RPBE single point on a slab in our DFT code, with a search for lower electronic states, 2 runs (64 to 76 atoms): 103 to 212 s each on 16 vCPUs (AMD EPYC, Intel Xeon).", "searches for saddles and their ends with a learned potential, and not DFT (76 atoms): 25 s on one shared H100.", "rev-vdW-DF2 force constants of an adsorbate by finite differences in our DFT code, 2 runs (76 atoms): 745 to 2,468 s each on 16 vCPUs (AMD EPYC, Intel Xeon)."]}